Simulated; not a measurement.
{"formula": "TiNbRhIr", "space_group": "I-4m2", "property": "optical response and colour of a metal", "method": {"name": "r²SCAN", "program": "dft", "known_error": "In our tests on 21 metals, its reflectance near 633 nm missed the measured one by 4 percentage points in the median, but by 19 to 28 in copper, TiN and AuAl₂, and in an earlier test by 38 in VN."}, "notes": ["The spectrum is that of independent particles, without local fields or spin–orbit coupling. The free electrons' damping isn't calculated, but taken as 0.1 eV. The transitions between bands are smeared by 0.1 eV, and their lifetimes, which would smooth peaks and dips, are left out.", "A reflectance is a flat surface's at normal incidence, and the colour is that of its mirror reflection in daylight. They and ε are means over polarisations. The film is free-standing and has that mean ε, and the sunlight is AM1.5G. The sphere is far smaller than the wavelength, and a value for a range is a mean over photon energy.", "These are the figures of the magnetic order that is given, and can change much with that order. The plasma energy and colour can be far off if the moments are false.", "The lowest plasmon is taken as the first energy at which ε₁ rises through zero with an ε₂ under 2, or under 5 if that zero is sharp. The strongest peak of energy loss can lie far higher. Over 8 eV ε₁ often grazes zero, so the plasmon can be many eV wide, and another zero could have counted. Its energy hasn't been tested against measurement."], "caution": "The crystal's structure or ground state is in some doubt; see the notes after the results.", "values": {"unscreened_plasma_energy_of_free_electrons_eV": 5.4, "least_unscreened_plasma_energy_over_polarisations_eV": 5.12, "polarisation_of_plasmon_and_onset": "none, as they are those of the mean ε", "lowest_plasmon_eV": 12.6, "interband_onset_eV": null, "reflectance_percent": {"450 nm": 58, "550 nm": 58, "633 nm": 56, "650 nm": 56}, "permittivity_at_633_nm": {"ε1": 8.3, "ε2": 30}, "interband_ε2": {"0.5 eV": 68, "0.75 eV": 34, "1 eV": 19, "1.25 eV": 19, "1.5 eV": 20, "2 eV": 29, "3 eV": 25, "5 eV": 14}, "colour_CIELAB": {"L*": 81, "a*": -2, "b*": -1, "C*": 2}, "sunlight_absorbed_by_an_opaque_piece_percent": 39, "daylight_through_a_10_nm_film_percent": 13, "width_of_hyperbolic_range_eV": 0.0, "absorption_of_a_small_sphere_in_water_um2_per_um3": {"400 to 700 nm": 8.8, "700 to 1350 nm": 5.5}, "mean_interband_ε2_from_800_to_2500_nm": 27}, "structure": {"cell": {"a": 4.094, "c": 7.33}, "sites": [["Ti", "2a", 0, 0, 0], ["Nb", "2b", 0, 0, 0.5], ["Rh", "2c", 0, 0.5, 0.25], ["Ir", "2d", 0, 0.5, 0.75]], "relaxed_in": "r²SCAN", "starting_structure": "a calculated one from the Alexandria database"}, "ground_state": {"method": "r²SCAN", "program": "dft", "energy_above_hull_meV_per_atom": 93, "magnetic_order": "antiferromagnetic", "kind_of_order_is_decided_in_this_method": false}, "notes_on_the_results": {"notes": ["The free electrons' plasma energy is 5.40 eV (5.5 across c and 5.1 along c). The mean ε₁ first rises through zero at 1.31 eV, but with an ε₂ of 20 that is too damped to count as a plasmon. The lowest zero that is sharp, or has little loss, is the plasmon at 12.60 eV.", "Up to 8 eV, the mean ε₂ of the transitions between bands has a local peak of 32 at 2.3 eV. It is already over 1 at 0.3 eV, the lowest energy that is looked at, so no onset is given. A clear window, in which it stays under 1 just above the plasmon, is looked for only where the plasmon lies under 5 eV.", "At 633 nm, by axis, ε is 7.9 + 35i across c and 9.1 + 20i along c. Depending on the polarisation, it reflects 59% across c and 49% along c, a contrast of 10 points.", "Between 0.5 and 5 eV, a small sphere of it in water absorbs with its most prominent peak at 1.36 eV, where its cross-section for each volume is 7.2 μm² per μm³ and ε is −3.8 + 14i for the polarisation that absorbs most. By 5 eV that cross-section has risen further, to 36. The sphere's plasmon needs ε₁ near −3.5 and a small ε₂.", "From 2.37 eV to 4.36 eV, ε₁ is negative for one polarisation and positive for another, and that is the widest of several such stretches. But to count as hyperbolic it has to be larger in size than ε₂ in both, and no such range is 0.05 eV wide. Within that stretch it comes nearest at 3.44 eV, where ε is −6.4 + 18i across c and 6.2 + 19i along c.", "The remaining notes are on the crystal's structure and ground state.", "The magnetic order is undecided, since the lowest states are too close to rank with confidence. DFT often gives a metal weak moments that the real one lacks, so this one's may not be real."]}, "run_times": {"this_property": ["r²SCAN single point with independent-particle optics (8 atoms, 1,728 k-points, 142 bands, k·p interpolation between the k-points, spin-polarised): 82 s on 16 vCPUs (AMD EPYC)."]}}